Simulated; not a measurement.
{"formula": "Sc2Rh3Au3", "space_group": "Pmmm", "property": "relaxed structure and formation energy", "method": {"name": "r²SCAN", "program": "our DFT code", "known_error": "On alloys and other crystals with few anions or none in our tests, it missed measured formation enthalpies by 0.05 eV per atom and volumes by 1.5% on average. Its competing phases and elements may have used any of our builds. Put on one zero, their energies agreed within 0.13 meV per atom in nine of ten, but about one magnetic run in fifty ended in another state."}, "notes": ["A learned potential took the relaxation's first steps, and DFT finished it. No distortion of lower symmetry was looked for, except any that an order of spins or orbitals brings, so the crystal may be unstable against one.", "The values with spin–orbit coupling rest on a further run, with no atom moved. All the others leave it out. In our tests on six compounds, our DFT code and VASP differed by 0.01 eV per atom on average in the coupling's effect on the formation energy.", "The hull is built from a list of measured and predicted phases of these elements, in the same method. Most of those were relaxed by a learned potential and then loosely by DFT, which in a few left the potential's cell as it was.", "In our tests the cohesive energies of 22 transition metals missed by 0.4 eV per atom on average, and a compound carries its elements' errors in proportion.", "The states at the Fermi level are averaged over about 0.1 eV.", "A label such as Rh1 counts that element's sites, in the structure's order.", "The formation energy is relative to hcp Sc (ferromagnetic in r²SCAN, unlike the real metal; the moments lower that metal by about 40 meV per Sc atom), fcc Rh and fcc Au.", "Our list of phases has no other structure of this formula, so none was compared."], "values": {"formation_energy_eV_per_atom": -0.706, "energy_above_hull_meV_per_atom": 0, "cohesive_energy_eV_per_atom": 5.04, "band_gap_eV": 0.0, "states_at_fermi_level_per_eV_per_atom": 0.84, "unenhanced_sommerfeld_coefficient_mJ_per_K2_per_mol_of_atoms": 1.98, "density_g_per_cm3": 12.76, "volume_Å3_per_atom": 16.09, "magnetic_order": "none", "formation_energy_with_spin_orbit_eV_per_atom": -0.725, "band_gap_with_spin_orbit_eV": 0.0, "states_at_fermi_level_with_spin_orbit_per_eV_per_atom": 0.82, "dimensions_of_bonding": 3, "is_polar": false, "nearest_neighbours_Å": {"Sc–Rh": 2.73, "Rh–Au": 2.78, "Au–Au": 2.83}, "neighbours": {"Sc": "6 Rh (2 at 2.73, 2 at 2.75 and 2 at 2.88 Å) and 6 Au (4 at 2.88 and 2 at 2.90 Å) [cuboctahedron]", "Rh1": "4 Sc at 2.73 Å, 4 Au at 2.80 Å and 4 Rh at 2.88 Å [cuboctahedron]", "Rh2": "8 Au (4 at 2.85 and 4 at 2.88 Å) and 4 Sc at 2.88 Å [cuboctahedron]", "Rh3": "4 Sc at 2.75 Å, 4 Au at 2.78 Å and 4 Rh at 2.88 Å [cuboctahedron]", "Au1": "4 Au at 2.83 Å, 4 Rh at 2.88 Å and 4 Sc at 2.90 Å [cuboctahedron]", "Au2": "6 Rh (2 at 2.78, 2 at 2.80 and 2 at 2.85 Å), 2 Au at 2.83 Å and 4 Sc at 2.88 Å [cuboctahedron]"}, "shortest_distances_of_other_pairs_Å": {"Sc–Sc": 3.68}, "lowest_mixture_of_other_formulas": [{"formula": "ScRhAu2", "space_group": "P4/mmm", "share_of_atoms": 0.75, "formation_energy_eV_per_atom": -0.724, "structure_is_from": "OQMD"}, {"formula": "ScRh3", "space_group": "Pm-3m", "share_of_atoms": 0.25, "formation_energy_eV_per_atom": -0.646, "structure_is_from": "the Materials Project"}], "energy_above_that_mixture_meV_per_atom": -1}, "structure": {"cell": {"a": 4.043, "b": 4.091, "c": 7.784}, "sites": [["Sc", "2q", 0, 0, 0.2365], ["Rh", "1b", 0.5, 0, 0], ["Rh", "1d", 0.5, 0, 0.5], ["Rh", "1e", 0, 0.5, 0], ["Au", "1g", 0, 0.5, 0.5], ["Au", "2t", 0.5, 0.5, 0.2452]], "relaxed_in": "r²SCAN", "before_relaxation": {"source": "a calculated one from the Alexandria database", "space_group": "Pmmm", "cell": {"a": 4.06, "b": 4.122, "c": 7.899}, "sites": [["Sc", "2q", 0, 0, 0.2376], ["Rh", "1b", 0.5, 0, 0], ["Rh", "1d", 0.5, 0, 0.5], ["Rh", "1e", 0, 0.5, 0], ["Au", "1g", 0, 0.5, 0.5], ["Au", "2t", 0.5, 0.5, 0.2453]]}}, "notes_on_the_results": {"notes": ["The relaxed crystal is itself among the listed phases, one from Alexandria.", "No lower state came from starting with parallel or opposed spins."]}, "run_times": {"relaxation_and_ground_state": ["The learned potential PET-MAD, first guess at the structure, which DFT may not use (8 atoms): 15 s on 4 vCPUs (AMD EPYC).", "Our DFT code, r²SCAN single point, 17 runs (8 atoms): from 10 s (280 k-points, light settings) to 46 s (280 k-points, spin-polarised, light settings) on 4 vCPUs (AMD EPYC), summing to 6.7 min.", "Our DFT code, r²SCAN single point, 2 runs (16 atoms, 144 k-points, spin-polarised, light settings): 15 to 17 s each on 16 vCPUs (AMD EPYC).", "Our DFT code, r²SCAN relaxation (8 atoms, 294 k-points, 5 steps): 9 s on 16 vCPUs (AMD EPYC).", "Our DFT code, r²SCAN single point with band energies (8 atoms, 392 k-points, bands at 296 k-points): 9 s on 16 vCPUs (AMD EPYC).", "Our DFT code, r²SCAN single point with density of states (8 atoms, 144 k-points, 1,152-point k-mesh for the density of states): 20 s on 4 vCPUs (AMD EPYC).", "Our DFT code, r²SCAN+SOC single point with density of states (8 atoms, 144 k-points, 1,152-point k-mesh for the density of states): 25 s on 16 vCPUs (AMD EPYC).", "Together these used 49 vCPU-minutes."]}}